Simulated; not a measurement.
{"material": "amorphous SiO₂/largely crystalline HfO₂ with an oxide layer of 75% Ge and 25% Pa", "family": "dipole layers between amorphous silica and largely crystalline hafnia", "design": {"dopant": "Pa", "codopant": "Ge", "share": 75}, "added_cations_1e14_per_cm2": {"Ge": 5.44, "Pa": 1.81}, "method": "Learned potentials made this structure. NEP89 quenched the two films, and PET-MAD relaxed them, and then, with every mass set to 25 u, melted the middle of the stack at 5000 K, held it at 3200 K for 4.5 ps, cooled it to 1400 K in 9 ps and then to 100 K, and relaxed it. r²SCAN at 500 eV (PAW, Γ point, dipole correction) then relaxed it for up to 12 steps, towards 0.12 eV/Å. Atoms tagged 0 stayed where the potentials put them, and those tagged 2 moved as one body. The undoped stacks' and crystalline oxides' values were calculated beforehand in the DFT code, with the same PAW files. A threshold shift is the vacuum step of a blank, which is the same stack with a layer of HfO₂, less this stack's.", "check_against_measurements": "This method missed its check: for six elements, differences between mean shifts were 0.32 V off, where 0.25 was allowed and predicting no change gives 0.44. That supports a large change's direction, and not its size. The other quantities are unchecked. No measured shift was compared for Ge. No measured shift was compared for Pa.", "limits": "There is no silicon channel, gate metal or fixed charge, and the layer was put at the interface by hand. The potentials have no explicit long-range electrostatics. PET-MAD's energies favour large dipoles more than r²SCAN's do, so it probably exaggerates differences between layers. The slab's free faces can set its gap. The melt's height is fixed by an assumed volume for each oxide, which the added thickness mostly repeats.", "note": "This is one small glass. Its step scatters from glass to glass by 0.6 to 1.2 V, depending on the layer, so only the mean of many is a prediction. A state's shares are as the DFT code divides it among the atoms, and another division would give other shares.", "zero_of_the_shifts": "The blank only adds HfO₂ to HfO₂, which should shift nothing, yet its vacuum step lies 0.26 ± 0.05 V from that of the stack with no layer, for an unknown cause. So the zero of these shifts is unsure by about that much, and those from the blank were mostly more negative than the measured ones. This layer's mean shift is negative from the blank and positive from the stack with no layer, so the calculation doesn't show which way it moves a threshold.", "threshold_shift_of_all_cells_V": {"mean": -0.126, "standard_error": 0.066, "cells": 125, "mean_from_the_stack_with_no_layer": 0.135}, "r2SCAN": {"vacuum_step_hafnia_less_silica_eV": -1.382, "slab_gap_eV": 2.884, "highest_filled_state_shares": {"Si": 0.0, "O": 0.91, "Hf": 0.04, "Pa": 0.04, "Ge": 0.0}, "lowest_empty_state_shares": {"Si": 0.0, "O": 0.1, "Hf": 0.01, "Pa": 0.89, "Ge": 0.0}, "threshold_shift_V": -1.02, "largest_force_left_eV_per_angstrom": 1.128, "dopants": {"Ge": {"effective_coordination_number": 4.13, "oxygen_bond_angstrom": 1.753, "share_of_its_oxygens_on_Si": 0.57, "share_of_its_oxygens_on_Hf": 0.26}, "Pa": {"effective_coordination_number": 5.69, "oxygen_bond_angstrom": 2.185, "share_of_its_oxygens_on_Si": 0.08, "share_of_its_oxygens_on_Hf": 0.69}}, "Si_O_Si_bridges": 39, "oxygens_on_one_Si": 17, "O_O_bonds": 0}, "structure_from_the_learned_potentials": {"cell_angstrom": [10.5, 10.5, 29.0], "elements": "Si O O O O O Si Si Si O O Si O O O O Si O Si O O Si Si O O O Si O O Si O O Si Si O Si O Si O O Si Si Si O O O O O Si O O O O O O O O O Si O O O Si O Si O Si O O O Si O Hf Hf Hf O O O O O O O O O O O O Hf Hf Hf O O Hf Hf Hf O Hf Hf O Hf Hf O O O O O Hf O O O Hf Hf O Hf O O O Hf O Hf O O O O O O O O Hf O O O O O O Hf Hf Hf O Hf O O O O Pa O O Ge O O O O Ge O O O Ge Ge O O Pa O O O O O Ge O Ge", "tags": "1110001011101001010110000001010001111000110010010101001010110110100101012222112221122111111211222121212111221111211122122111122222122121222111221111111111111111111111111", "positions_angstrom": [[9.551, 6.17, 11.523], [9.175, 5.136, 9.612], [4.577, 9.861, 9.795], [1.648, 9.165, 5.438], [3.771, 7.743, 5.06], [7.476, 1.032, 5.701], [4.676, 7.62, 13.41], [8.667, 5.42, 8.114], [9.762, 7.044, 14.499], [9.632, 7.015, 12.897], [7.328, 3.5, 9.807], [5.131, 8.196, 5.847], [0.523, 0.658, 12.295], [7.151, 5.95, 7.994], [3.136, 3.356, 7.004], [7.734, 7.536, 18.364], [9.757, 3.975, 6.092], [4.569, 2.191, 18.251], [4.71, 3.02, 6.976], [5.062, 3.293, 11.104], [1.94, 4.393, 9.131], [0.182, 9.459, 6.054], [2.316, 7.725, 5.757], [6.136, 0.165, 7.724], [9.752, 8.157, 5.717], [8.655, 4.036, 7.281], [6.038, 0.501, 6.164], [10.209, 0.3, 9.929], [9.465, 2.635, 5.287], [1.217, 4.468, 10.591], [4.958, 1.707, 6.038], [1.26, 6.576, 5.337], [10.224, 6.617, 5.902], [3.817, 8.81, 10.756], [3.599, 6.462, 12.976], [5.959, 2.695, 9.892], [9.771, 5.63, 15.264], [5.891, 5.716, 7.006], [1.317, 1.88, 8.305], [0.708, 3.971, 6.809], [6.009, 10.357, 9.282], [6.189, 5.934, 15.09], [0.189, 0.71, 8.464], [9.818, 6.382, 7.473], [8.77, 9.888, 11.775], [0.458, 9.828, 7.63], [9.933, 0.17, 5.338], [6.338, 1.143, 10.168], [9.016, 1.282, 6.055], [3.011, 1.43, 11.579], [6.062, 6.858, 5.832], [2.428, 9.447, 11.308], [9.345, 1.273, 7.675], [4.539, 5.926, 7.897], [3.564, 7.549, 9.765], [2.402, 7.455, 7.367], [8.801, 7.391, 10.599], [9.585, 5.311, 5.164], [2.09, 0.253, 12.224], [1.96, 5.197, 14.938], [4.741, 8.423, 7.418], [6.079, 6.803, 13.719], [9.688, 0.749, 11.415], [5.104, 2.772, 8.52], [8.285, 8.85, 10.703], [5.697, 9.625, 5.341], [1.774, 3.389, 7.874], [0.6, 5.892, 11.066], [5.662, 4.224, 6.406], [7.122, 4.63, 15.098], [3.788, 7.325, 8.174], [7.15, 9.215, 9.682], [4.416, 4.542, 23.5], [7.916, 9.795, 23.518], [6.166, 1.878, 22.403], [7.916, 0.763, 22.126], [2.688, 7.775, 20.2], [6.448, 6.882, 16.367], [6.168, 8.5, 23.887], [4.417, 3.289, 21.915], [7.92, 8.544, 21.933], [0.682, 7.824, 14.774], [6.182, 2.131, 20.213], [6.164, 5.69, 23.932], [6.163, 0.444, 23.939], [2.742, 2.084, 20.155], [8.599, 8.073, 15.041], [2.605, 1.327, 18.273], [4.527, 8.723, 19.839], [7.721, 8.615, 16.701], [6.132, 7.403, 20.289], [4.416, 0.762, 22.118], [4.102, 9.094, 16.651], [0.884, 3.867, 19.735], [4.416, 9.797, 23.515], [0.916, 0.763, 22.119], [0.916, 4.544, 23.505], [7.94, 3.618, 19.838], [4.418, 8.542, 21.931], [6.342, 0.981, 18.387], [7.914, 4.542, 23.503], [9.635, 9.891, 20.086], [2.666, 0.446, 23.936], [1.16, 10.383, 18.707], [6.245, 9.966, 19.801], [9.593, 4.648, 20.024], [2.668, 7.132, 22.412], [9.662, 3.25, 23.878], [9.648, 7.38, 20.272], [6.306, 2.455, 16.471], [4.389, 3.633, 19.849], [9.761, 0.923, 18.762], [9.669, 8.503, 23.888], [6.168, 6.18, 18.516], [9.632, 2.098, 20.335], [0.697, 2.361, 18.262], [7.917, 6.018, 22.12], [9.665, 1.881, 22.407], [1.162, 2.401, 14.737], [9.668, 7.134, 22.413], [2.668, 5.691, 23.933], [8.164, 10.18, 18.048], [6.175, 4.768, 20.046], [2.715, 4.671, 19.983], [0.439, 10.437, 15.869], [2.667, 3.251, 23.87], [0.911, 3.29, 21.921], [9.667, 0.446, 23.94], [2.666, 1.88, 22.401], [7.916, 3.291, 21.918], [2.391, 4.215, 11.703], [9.666, 5.691, 23.933], [0.918, 6.015, 22.119], [4.713, 7.688, 18.124], [0.916, 8.541, 21.931], [7.938, 8.819, 19.893], [0.916, 9.797, 23.514], [6.167, 7.133, 22.411], [6.165, 3.248, 23.872], [4.52, 3.484, 16.552], [4.714, 4.782, 17.967], [0.776, 5.025, 17.965], [4.417, 6.016, 22.114], [2.666, 8.503, 23.885], [0.764, 8.34, 19.415], [8.702, 1.985, 11.544], [3.917, 3.432, 13.661], [3.347, 5.094, 14.001], [3.89, 10.162, 18.588], [2.504, 0.007, 13.754], [4.796, 8.494, 12.033], [2.668, 2.997, 16.852], [8.84, 3.622, 10.73], [4.653, 5.254, 15.291], [7.572, 4.663, 17.895], [4.289, 8.4, 14.763], [0.745, 8.729, 16.237], [1.765, 0.841, 15.118], [8.717, 4.848, 11.998], [10.02, 8.353, 17.45], [0.591, 4.053, 16.166], [3.074, 0.452, 16.292], [2.208, 8.349, 17.116], [8.028, 2.126, 18.4], [6.025, 9.853, 16.767], [0.124, 3.265, 10.595], [3.605, 2.999, 11.971], [9.2, 2.911, 16.116], [7.687, 3.616, 16.461]]}, "structure_after_r2SCAN": {"cell_angstrom": [10.5, 10.5, 29.0], "elements": "Si O O O O O Si Si Si O O Si O O O O Si O Si O O Si Si O O O Si O O Si O O Si Si O Si O Si O O Si Si Si O O O O O Si O O O O O O O O O Si O O O Si O Si O Si O O O Si O Hf Hf Hf O O O O O O O O O O O O Hf Hf Hf O O Hf Hf Hf O Hf Hf O Hf Hf O O O O O Hf O O O Hf Hf O Hf O O O Hf O Hf O O O O O O O O Hf O O O O O O Hf Hf Hf O Hf O O O O Pa O O Ge O O O O Ge O O O Ge Ge O O Pa O O O O O Ge O Ge", "tags": "1110001011101001010110000001010001111000110010010101001010110110100101012222112221122111111211222121212111221111211122122111122222122121222111221111111111111111111111111", "positions_angstrom": [[9.676, 6.227, 11.661], [9.163, 5.164, 9.607], [4.636, 9.849, 9.835], [1.648, 9.165, 5.438], [3.771, 7.743, 5.06], [7.476, 1.032, 5.701], [4.778, 7.658, 13.49], [8.667, 5.42, 8.114], [10.15, 6.956, 14.644], [9.939, 6.997, 13.048], [7.332, 3.535, 9.865], [5.131, 8.196, 5.847], [0.559, 0.677, 12.319], [7.151, 5.95, 7.994], [3.136, 3.356, 7.004], [7.895, 7.443, 18.504], [9.757, 3.975, 6.092], [4.838, 2.204, 18.334], [4.71, 3.02, 6.976], [5.051, 3.299, 11.071], [1.958, 4.408, 9.114], [0.182, 9.459, 6.054], [2.316, 7.725, 5.757], [6.136, 0.165, 7.724], [9.752, 8.157, 5.717], [8.655, 4.036, 7.281], [6.038, 0.501, 6.164], [10.211, 0.348, 9.942], [9.465, 2.635, 5.287], [1.246, 4.496, 10.576], [4.958, 1.707, 6.038], [1.26, 6.576, 5.337], [10.224, 6.617, 5.902], [3.833, 8.811, 10.777], [3.709, 6.434, 13.205], [5.976, 2.714, 9.889], [10.438, 5.498, 15.263], [5.891, 5.716, 7.006], [1.317, 1.88, 8.305], [0.708, 3.971, 6.809], [6.049, 10.361, 9.289], [6.523, 6.118, 15.111], [0.189, 0.71, 8.464], [9.818, 6.382, 7.473], [8.771, 9.977, 11.822], [0.458, 9.828, 7.63], [9.933, 0.17, 5.338], [6.382, 1.164, 10.145], [9.016, 1.282, 6.055], [3.048, 1.447, 11.689], [6.062, 6.858, 5.832], [2.45, 9.478, 11.307], [9.345, 1.273, 7.675], [4.539, 5.926, 7.897], [3.571, 7.563, 9.767], [2.402, 7.455, 7.367], [8.834, 7.434, 10.822], [9.585, 5.311, 5.164], [2.122, 0.252, 12.276], [2.739, 4.765, 15.525], [4.741, 8.423, 7.418], [6.256, 6.958, 13.738], [9.722, 0.813, 11.438], [5.104, 2.772, 8.52], [8.305, 8.893, 10.785], [5.697, 9.625, 5.341], [1.774, 3.389, 7.874], [0.641, 5.938, 11.017], [5.662, 4.224, 6.406], [7.668, 5.031, 15.184], [3.788, 7.325, 8.174], [7.204, 9.224, 9.711], [4.582, 4.482, 23.685], [8.082, 9.734, 23.703], [6.331, 1.818, 22.588], [8.082, 0.702, 22.311], [2.876, 7.743, 20.4], [6.539, 7.054, 16.422], [6.333, 8.44, 24.072], [4.583, 3.229, 22.1], [8.085, 8.484, 22.118], [1.002, 7.837, 14.963], [6.309, 2.045, 20.428], [6.329, 5.629, 24.118], [6.328, 0.383, 24.124], [2.96, 1.966, 20.306], [8.924, 7.831, 15.301], [2.838, 1.208, 18.442], [4.72, 8.645, 20.03], [7.975, 8.551, 16.876], [6.312, 7.32, 20.467], [4.582, 0.702, 22.303], [4.388, 8.99, 16.777], [1.004, 3.74, 19.9], [4.581, 9.736, 23.7], [1.081, 0.703, 22.304], [1.081, 4.483, 23.691], [8.068, 3.524, 19.98], [4.584, 8.481, 22.117], [6.435, 0.825, 18.675], [8.08, 4.482, 23.689], [9.836, 9.809, 20.282], [2.832, 0.386, 24.121], [1.383, 10.306, 18.956], [6.437, 9.862, 20.105], [9.719, 4.551, 20.163], [2.833, 7.072, 22.598], [9.828, 3.19, 24.064], [9.814, 7.321, 20.45], [6.386, 2.846, 16.29], [4.544, 3.562, 20.015], [9.891, 0.858, 18.942], [9.835, 8.442, 24.074], [6.317, 6.108, 18.692], [9.802, 2.026, 20.505], [0.827, 2.244, 18.405], [8.082, 5.957, 22.305], [9.831, 1.82, 22.592], [1.427, 2.28, 14.926], [9.833, 7.073, 22.599], [2.833, 5.63, 24.118], [8.313, 10.049, 18.328], [6.33, 4.685, 20.2], [2.842, 4.536, 20.191], [0.691, 10.378, 16.094], [2.833, 3.19, 24.056], [1.077, 3.23, 22.106], [9.833, 0.385, 24.125], [2.832, 1.819, 22.587], [8.081, 3.23, 22.103], [2.404, 4.233, 11.689], [9.831, 5.63, 24.118], [1.083, 5.955, 22.304], [4.915, 7.639, 18.318], [1.082, 8.48, 22.117], [8.125, 8.698, 20.066], [1.082, 9.737, 23.699], [6.332, 7.072, 22.597], [6.33, 3.188, 24.058], [4.557, 3.606, 16.688], [4.792, 4.823, 18.151], [0.982, 4.843, 18.131], [4.583, 5.955, 22.3], [2.832, 8.442, 24.071], [0.949, 8.356, 19.707], [8.754, 2.061, 11.584], [4.069, 3.44, 13.633], [3.75, 5.048, 14.215], [4.249, 10.169, 18.766], [2.548, -0.096, 13.789], [4.769, 8.461, 12.076], [2.81, 2.781, 17.11], [8.864, 3.696, 10.754], [5.157, 5.215, 15.278], [7.683, 4.663, 17.998], [4.425, 8.439, 14.848], [1.012, 8.676, 16.479], [2.016, 0.703, 15.249], [8.81, 4.907, 12.053], [10.263, 8.344, 17.675], [0.856, 3.865, 16.374], [3.34, 0.316, 16.39], [2.48, 8.317, 17.338], [8.129, 2.003, 18.574], [6.264, 9.822, 16.939], [0.139, 3.316, 10.589], [3.623, 3.045, 11.982], [9.343, 3.027, 16.307], [7.829, 3.8, 16.443]]}, "run_times": ["melt and quench of 2 cells with the learned potential PET-MAD, 64 runs (169 atoms): 3,075 to 6,263 s each on 4 vCPUs (AMD EPYC, Intel Xeon).", "r²SCAN relaxation, 128 runs (169 atoms): 196 to 2,552 s each on 16 vCPUs (AMD EPYC, Intel Xeon).", "HSE06 single point, 4 runs (169 atoms): 433 to 587 s each on 16 vCPUs (AMD EPYC)."]}